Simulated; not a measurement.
{"formula": "Li2O2", "space_group": "P6_3/mmc", "property": "point defect", "of": {"defect": "O vacancy"}, "method": {"name": "r²SCAN supercell at one k-point, searched from several starting structures in PBEsol, corrected for its size, and set against HSE06's band edges", "program": "VASP 6.6.1, with our DFT code for the band edges and the permittivity, and pydefect 0.10.1 for the correction", "known_error": "Seven anion vacancies' levels were 0.6 eV from measured ones on average; formation energies were 0.5 eV off for Schottky and Frenkel pairs, nearly all in halides, and a like calculation of neutral oxygen vacancies was 0.8 eV off."}, "notes": ["Charges from +2 to −2 were calculated, in a supercell of 96 atoms whose images lie 9.8 Å apart. There, at one k-point, VASP relaxed eight defect structures with PBEsol, and then, with r²SCAN, the best at each charge that the defect held. A relaxation stops, often at its first step in the second functional, once it is predicted to gain under 4 meV more in the first or 8 meV in the second, and that gain is counted. One that runs out of steps may have up to 50 meV left. The size correction (after Kumagai and Oba) uses a static permittivity of 7.2 to 11.5 by axis.", "The remaining notes are on the crystal's structure and ground state.", "The gap in r²SCAN is typically 20 to 30% too narrow, by our tests."], "caution": "Some of these results are doubtful; see the notes after them.", "values": {"host_band_gap_eV": 4.44, "stable_charges": null, "transition_levels": null, "formation_energy_with_fermi_level_at_valence_band_top_eV": {"0": 0.66}, "formation_energy_with_fermi_level_in_mid_gap_eV": null, "growth_for_these_energies": {"chemical_potentials_from_elements_at_0_K_eV": {"O": -0.16}, "in_equilibrium_with": ["solid Li₂O from the Materials Project"]}}, "structure": {"cell": {"a": 3.112, "c": 7.595}, "sites": [["Li", "2a", 0, 0, 0], ["Li", "2c", "1/3", "2/3", 0.25], ["O", "4f", "1/3", "2/3", 0.6494]], "relaxed_in": "r²SCAN", "starting_structure": "a calculated one from the Materials Project"}, "ground_state": {"method": "r²SCAN", "program": "our DFT code", "energy_above_hull_meV_per_atom": 0, "magnetic_order": "none"}, "notes_on_the_results": {"notes": ["Aligned by the mean electrostatic potential, HSE06's valence-band top lies 0.91 eV below r²SCAN's, and its conduction-band bottom 0.73 eV above r²SCAN's, whose gap is 2.80 eV with the supercell's settings. Unless it is said below, a deep level stays put while those edges move, so its depth changes by that edge's shift.", "At a charge of 0, its nearest O (at first 1.53 Å away) moves about 0.15 Å inwards. At a charge of −1, with one unpaired electron and 90% of the atoms' spin on two O, its nearest O (at first 1.53 Å away) moves about 0.15 Å inwards. At a charge of −2, its nearest O (at first 1.53 Å away) moves about 0.1 Å inwards.", "By these energies the crystal can't form from O₂ at 1000 K and 1 bar (−1.10 eV for O), so the growth that needs the least of that gas is taken, whether or not it is the best.", "The following capture's numbers are only for information, and aren't settled, since the energy of one of its two charges isn't. At a charge of 0 the defect can capture an electron from the conduction-band bottom, which frees 2.35 eV. Its luminescence isn't settled, since with the atoms held the charge of −1 didn't stay on the defect, so these numbers are only for information. The atoms then move, by 2.6 amu^½ Å in mass-weighted distance, and give 2.12 eV to phonons, so the emission peaks at 0.23 eV. Of that relaxation, 0.25 eV is the correction for the cell's size, mostly for the ions' polarisation beyond it. The motion and its forces are only those within the cell. By the forces that set off that motion, the phonons' mean energy is 31 meV, and so the Huang–Rhys factor is 69. That makes the band 0.60 eV wide at half its height in the cold, and 0.82 eV at 300 K. The two states' parabolas cross 0.01 eV up, which is the classical barrier to capture without light. Any error in HSE06's gap passes into these energies.", "At a charge of −1, but for the move of the conduction-band bottom to HSE06's, electrons are bound hardly more deeply than in the perfect crystal, if at all, and may lie on the host. So that charge isn't counted. A separate search, for the crystal's doping limits, found this defect lower, with a formation energy at the valence-band top of 8.63 eV at a charge of −3 and 12.30 eV at −4. So which charges are stable isn't settled, nor is any level or energy that this undercuts. Whether a charge more negative than 0 is stable isn't known, since that turns on an energy that this method can't give.", "These numbers aren't settled, and are only for information. The charges that came out stable are 0, −1 and −2. With the Fermi level at the valence-band top, the formation energy came out at 2.75 eV at a charge of −1 and 5.52 eV at −2. Counted from the valence-band top, the runs put the level (0/−1) at 2.09 eV and the level (−1/−2) at 2.78 eV. In mid-gap the formation energy came out at 0.53 eV.", "HSE06 often makes so wide a gap too narrow, by a few tenths of an eV or, in the widest, by over 2 eV, so levels may lie further from one edge or both than is given, and one just inside the true gap may be missed. The edges' error also passes into the formation energies of charged states, and of those with a shallow or localised carrier."]}, "run_times": {"this_property": ["Our DFT code, r²SCAN single point (8 atoms, 192 k-points): 2 s on 4 vCPUs (AMD EPYC).", "Our DFT code, HSE06 single point with band energies (8 atoms, 192 k-points, bands at 1 k-point): 17 s on 16 vCPUs (AMD EPYC).", "Our DFT code, r²SCAN single point with band energies (8 atoms, 324 k-points, bands at 4 k-points): 4 s on 4 vCPUs (AMD EPYC).", "Our DFT code, r²SCAN DFPT Γ-point phonons, permittivity and Born charges with their ground state (8 atoms, 324 k-points, 400-point k-mesh for the field's response in a reduced basis): 61 s on 16 vCPUs (Intel Xeon).", "pydefect, finite-size charge corrections, 11 runs: 2 to 3 s each on 4 vCPUs, summing to 28 s.", "Its runs, timed or not, include those on the perfect crystal, and any on an element, but not those behind its hull of competing phases."]}}